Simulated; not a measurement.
{"material": "amorphous Hf₇₉Zr₁₄Ta₇ oxide", "family": "amorphous high-κ oxides", "design": {"base": "Hf", "second": "Zr", "second_percent": 14, "third": "Ta", "third_percent": 7, "fourth": null, "fourth_percent": 0, "nitrogen": 0}, "nominal_atomic_percent": {"Hf": 26.03, "O": 67.05, "Ta": 2.31, "Zr": 4.61}, "method": "One cell of this glass, which learned potentials quenched from the melt and DFT then relaxed. One cell's values scatter about the glass's. Springs kept the hot anions from pairing. So fast a quench leaves more disorder than a real glass has, and the composition may really crystallise or unmix. VASP then calculated the cells in r²SCAN+rVV10 at one k-point, without spin. A cell counts as relaxed if no force is over 0.15 eV/Å. A learned potential proposes how the ions follow a strain or a field, and directions in which it slides are pinned. That can leave one cell's modulus a fifth too high. The moduli are Voigt's averages, an upper bound. Neighbours are counted within 1.32 times the cation's usual distance to its three nearest anions, and their means are over the cations. The mean bond length averages each kind of bond's median. The formation energy is from the elements' crystals and molecules, whose runs had their own cutoff and k-meshes, with no correction. The electrons' responses are plain r²SCAN's. The spectrum is of independent electrons on a finer mesh, with the empty bands raised by HSE06's shift. Tauc's line is fitted where α is 30,000 to 200,000 per cm, and no gap is given where it ends well below the cells' lowest transitions. The index is at 633 nm, from ε∞ in a finite field, with that spectrum's dispersion.", "check_against_measurements": {"summary": "Against measurements on dense films and bulk glasses of oxides and oxynitrides, this method's mean error, and its root-mean-square error in a change, were: density 1% low and 5% (45 cases); Young's modulus 18% low and 21% (29 cases); index 1% high and 3% (34 cases); dielectric constant κ 3% low and 37% (76 cases); Tauc gap 13% low and 23% (31 cases, and 1 with no value). Over amorphous materials of all sorts, they were 1% high and 2% for 50 bond lengths, and 1% high and 13% for 53 coordination numbers. No formation energy or thermal conductivity was compared.", "properties": {"density": {"bar": "met", "least_change_taken_as_resolved": "12%"}, "Young's modulus": {"bar": "missed, with an error in a change of 21% (23% among films), against a bar of 11% and 64% for predicting no change", "least_change_taken_as_resolved": "26%"}, "refractive index": {"bar": "missed, with an error in a change of 4.1% among films, against a bar of 3.5% and 19% for predicting no change", "least_change_taken_as_resolved": "7%"}, "dielectric constant κ": {"bar": "missed, with an error in a change of 37% (45% among films), against a bar of 15% and 90% for predicting no change", "least_change_taken_as_resolved": "57%"}, "Tauc gap": {"bar": "missed, with an error in a change of 23%, against a bar of 9% and 39% for predicting no change", "least_change_taken_as_resolved": "26%"}, "mean bond length": {"bar": "missed, with an error in a change of 2.7% among films, against a bar of 2% and 22% for predicting no change", "least_change_taken_as_resolved": "4%"}, "mean coordination number": {"bar": "missed, with an error in a change of 13% (15% among films), against a bar of 10% and 69% for predicting no change", "least_change_taken_as_resolved": "17%"}}}, "atoms_in_the_cell": {"Hf": 26, "O": 67, "Ta": 2, "Zr": 5}, "density_g_per_cm3": 8.738, "youngs_modulus_gpa": 134.961, "mean_coordination": 6.576, "mean_bond_length_angstrom": 2.121, "formation_energy_ev_per_atom": -3.664, "static_dielectric_constant": 18.697, "refractive_index": 2.107, "tauc_gap_ev": 5.281, "bulk_modulus_gpa": 113.582, "shear_modulus_gpa": 51.83, "electronic_dielectric_constant": 4.303, "hse06_gap_between_levels_at_gamma_ev": 5.044, "failures": [], "structure_from_the_learned_potential": {"cubic_cell_side_angstrom": 10.832, "positions_angstrom": {"Hf": [[3.621, 9.257, 1.657], [6.195, 0.521, 1.203], [6.75, 6.194, 8.36], [2.483, 7.588, 4.524], [1.754, 2.318, 1.964], [0.494, 7.091, 8.639], [9.79, 2.634, 5.273], [9.191, 6.03, 0.3], [5.938, 6.98, 0.921], [2.31, 6.105, 1.171], [3.707, 0.964, 4.223], [9.127, 10.806, 2.609], [0.341, 8.563, 1.443], [9.942, 1.89, 10.72], [2.889, 9.338, 7.111], [2.545, 0.484, 10.109], [0.739, 10.67, 4.821], [8.503, 8.532, 6.706], [7.134, 3.875, 3.145], [4.908, 3.488, 0.458], [1.842, 2.835, 7.662], [8.747, 9.136, 9.965], [3.54, 5.96, 9.011], [6.735, 2.976, 8.676], [7.259, 0.738, 6.009], [10.603, 4.663, 2.787]], "O": [[8.654, 4.818, 1.971], [10.723, 3.179, 1.359], [4.62, 0.218, 2.496], [1.98, 7.771, 2.526], [5.466, 0.429, 5.032], [6.137, 4.819, 4.581], [1.552, 10.472, 8.416], [5.974, 7.43, 3.965], [2.528, 7.704, 8.251], [3.673, 9.188, 3.707], [0.087, 2.453, 8.834], [0.541, 1.455, 6.296], [3.945, 7.302, 1.203], [7.872, 7.501, 0.591], [0.981, 1.133, 0.41], [7.564, 4.348, 7.49], [1.029, 6.558, 6.664], [3.082, 1.822, 8.769], [4.029, 7.983, 5.872], [6.963, 7.029, 6.428], [9.516, 6.256, 7.533], [1.875, 9.542, 0.587], [10.661, 4.043, 6.632], [10.746, 9.528, 3.198], [10.554, 5.32, 9.68], [10.268, 7.774, 10.447], [3.311, 2.207, 0.67], [8.848, 1.8, 6.911], [6.059, 1.51, 7.511], [7.956, 5.318, 9.772], [5.707, 8.906, 1.763], [1.933, 4.454, 2.241], [6.13, 2.525, 1.968], [3.549, 4.948, 0.071], [4.326, 10.503, 10.774], [7.023, 10.146, 10.535], [5.412, 6.853, 9.818], [7.698, 7.953, 8.65], [1.411, 8.862, 5.57], [4.891, 5.847, 7.347], [3.617, 5.843, 4.542], [5.929, 1.751, 10.269], [0.061, 6.366, 1.626], [0.682, 3.167, 3.958], [1.822, 6.68, 10.226], [3.455, 2.772, 3.357], [2.286, 4.642, 8.295], [8.546, 1.304, 1.24], [2.693, 0.132, 5.72], [7.614, 10.324, 7.752], [10.108, 8.849, 8.188], [8.495, 2.836, 9.633], [5.4, 4.198, 9.41], [5.909, 5.048, 1.593], [1.886, 0.664, 3.204], [7.379, 9.613, 5.308], [0.916, 5.83, 4.267], [10.058, 1.076, 3.981], [9.504, 9.634, 1.043], [4.517, 9.839, 8.042], [9.597, 0.175, 9.648], [9.442, 7.475, 5.201], [2.903, 3.029, 5.965], [7.777, 2.361, 4.518], [7.218, 10.602, 2.874], [9.354, 4.576, 4.467], [9.872, 10.162, 6.055]], "Ta": [[5.415, 6.376, 5.445], [10.34, 5.966, 5.746]], "Zr": [[9.523, 4.207, 8.384], [5.836, 9.427, 3.881], [5.916, 10.771, 8.944], [2.484, 4.16, 4.454], [10.386, 0.269, 7.77]]}}, "structure_relaxed_by_dft": {"cubic_cell_side_angstrom": 10.746, "positions_angstrom": {"Hf": [[3.557, 9.226, 1.674], [6.137, 0.494, 1.3], [6.668, 6.125, 8.29], [2.37, 7.531, 4.508], [1.737, 2.319, 1.984], [0.494, 7.027, 8.528], [9.737, 2.602, 5.194], [9.093, 5.958, 0.225], [5.87, 6.963, 0.989], [2.268, 6.078, 1.15], [3.719, 1.211, 4.386], [9.061, 10.688, 2.627], [0.315, 8.492, 1.373], [9.878, 1.865, 10.661], [2.89, 9.271, 7.092], [2.492, 0.486, 10.069], [0.788, 10.612, 4.752], [8.405, 8.452, 6.643], [7.086, 3.862, 3.131], [4.86, 3.451, 0.519], [1.911, 2.669, 7.541], [8.625, 9.086, 9.854], [3.531, 5.838, 8.948], [6.668, 2.984, 8.659], [7.281, 0.712, 6.005], [10.49, 4.667, 2.731]], "O": [[8.565, 4.788, 1.899], [10.651, 3.191, 1.33], [4.563, 0.25, 2.611], [1.904, 7.72, 2.493], [5.467, 0.555, 5.054], [6.025, 4.729, 4.555], [1.549, 10.405, 8.35], [5.923, 7.365, 3.855], [2.515, 7.594, 8.156], [3.577, 9.04, 3.681], [0.183, 2.356, 8.753], [0.568, 1.418, 6.216], [3.888, 7.287, 1.181], [7.778, 7.431, 0.524], [0.951, 1.082, 0.513], [7.49, 4.284, 7.393], [1.042, 6.507, 6.533], [3.184, 1.724, 8.659], [4.016, 7.938, 5.799], [6.937, 6.902, 6.339], [9.442, 6.188, 7.457], [1.857, 9.449, 0.501], [10.633, 4.005, 6.515], [10.731, 9.483, 3.139], [10.468, 5.21, 9.562], [10.164, 7.706, 10.274], [3.252, 2.172, 0.646], [8.839, 1.877, 6.918], [6.07, 1.491, 7.5], [7.844, 5.178, 9.667], [5.635, 8.928, 1.758], [1.882, 4.461, 2.248], [6.081, 2.493, 2.031], [3.496, 4.882, 0.112], [4.287, 10.46, 10.715], [6.957, 10.088, 10.492], [5.361, 6.779, 9.78], [7.623, 7.869, 8.554], [1.35, 8.834, 5.589], [4.838, 5.816, 7.268], [3.559, 5.843, 4.466], [5.894, 1.788, 10.277], [0.035, 6.329, 1.548], [0.686, 3.194, 3.938], [1.788, 6.563, 10.098], [3.487, 2.901, 3.227], [2.359, 4.496, 8.096], [8.486, 1.278, 1.266], [2.728, 0.106, 5.716], [7.709, 10.287, 7.833], [10.051, 8.788, 8.009], [8.467, 2.761, 9.535], [5.285, 4.189, 9.337], [5.862, 5.016, 1.632], [1.975, 0.737, 3.272], [7.119, 9.472, 5.431], [0.866, 5.832, 4.183], [10.087, 1.131, 3.838], [9.345, 9.482, 1.064], [4.589, 9.647, 7.972], [9.635, 0.128, 9.64], [9.362, 7.463, 5.113], [3.0, 2.808, 5.759], [7.764, 2.296, 4.503], [7.161, 10.497, 2.977], [9.219, 4.551, 4.4], [9.577, 10.227, 5.889]], "Ta": [[5.363, 6.346, 5.369], [10.223, 5.922, 5.67]], "Zr": [[9.461, 4.09, 8.243], [5.672, 9.389, 3.931], [5.824, 10.721, 8.94], [2.461, 4.17, 4.394], [10.24, 0.263, 7.702]]}}, "run_times": ["melt and quench on the learned potential PET-MAD-S 1.6 (with VASP's single points, to correct its pressure), 6 runs (97 to 101 atoms): 7,517 to 10,479 s each on 4 vCPUs (AMD EPYC).", "r²SCAN+rVV10 relaxation in VASP, 6 runs (97 to 101 atoms): 245 to 722 s each on 16 vCPUs (AMD EPYC, Intel Xeon).", "r²SCAN response to a field in VASP, 4 runs (97 to 100 atoms): 1,256 to 1,735 s each on 16 vCPUs (AMD EPYC, Intel Xeon).", "r²SCAN+rVV10 force constants in VASP, 4 runs (97 to 100 atoms): 619 to 984 s each on 16 vCPUs (AMD EPYC, Intel Xeon).", "r²SCAN+rVV10 elastic constants in VASP, 6 runs (97 to 101 atoms): 954 to 3,969 s each on 16 vCPUs (AMD EPYC).", "HSE06 levels in VASP, 4 runs (97 to 100 atoms): 184 to 336 s each on 16 vCPUs (AMD EPYC, Intel Xeon).", "r²SCAN optical spectrum in VASP, 4 runs (97 to 100 atoms): 634 to 1,009 s each on 16 vCPUs (AMD EPYC, Intel Xeon)."]}